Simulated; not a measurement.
{"formula": "AgAlCr4S8", "space_group": "F-43m", "property": "relaxed structure and formation energy", "method": {"name": "r²SCAN", "program": "dft", "known_error": "On compounds other than oxides and halides in our tests, it missed measured formation enthalpies by 0.06 eV per atom and volumes by 1.6% on average. Its competing phases and elements may have used one too. Put on one zero, their energies agreed within 0.13 meV per atom in nine of ten, but about one magnetic run in fifty ended in another state."}, "notes": ["A learned potential took the relaxation's first steps, and DFT finished it. No distortion of lower symmetry was looked for, except any that an order of spins or orbitals brings, so the crystal may be unstable against one.", "The hull is built from a list of measured and predicted phases of these elements, in the same method. Most of those were relaxed by a learned potential and then loosely by DFT, which in a few left the potential's cell as it was.", "In our tests the cohesive energies of 22 transition metals missed by 0.4 eV per atom on average, and a compound carries its elements' errors in proportion.", "A label such as S1 counts that element's sites, in the structure's order.", "Our list of phases has no other structure of this formula, so none was compared.", "The relaxed crystal is itself among the listed phases, one from the Materials Project.", "Its gap is called direct or indirect in the zone of the magnetic cell, which is twice as large as the crystal's primitive cell and folds its bands.", "r²SCAN can choose the wrong magnetic order, or give one to a crystal that really has none."], "caution": "Some of these results are doubtful; see the notes after them.", "values": {"formation_energy_eV_per_atom": -1.028, "energy_above_hull_meV_per_atom": 0, "cohesive_energy_eV_per_atom": 4.17, "band_gap_eV": 1.64, "gap_is_direct": false, "least_direct_gap_eV": 1.68, "density_g_per_cm3": 3.88, "volume_Å3_per_atom": 18.34, "magnetic_order": "antiferromagnetic", "kind_of_order_is_decided_in_this_method": true, "net_moment_μB_per_formula_unit": 0.0, "dimensions_of_bonding": 3, "is_polar": false, "nearest_neighbours_Å": {"Al–S": 2.3, "Cr–S": 2.35, "Ag–S": 2.43}, "neighbours": {"Ag": "4 S at 2.43 Å [AgS₄ tetrahedron]", "Al": "4 S at 2.30 Å [AlS₄ tetrahedron]", "Cr": "6 S (3 at 2.35 and 3 at 2.49 Å) [CrS₆ octahedron, angles 84 to 95°]", "S1": "1 Al at 2.30 Å and 3 Cr at 2.49 Å", "S2": "3 Cr at 2.35 Å and 1 Ag at 2.43 Å"}, "shortest_distances_of_other_pairs_Å": {"Cr–Cr": 3.48}, "lowest_mixture_of_other_formulas": [{"formula": "Cr2S3", "space_group": "R-3", "share_of_atoms": 0.714, "formation_energy_eV_per_atom": -1.044, "structure_is_from": "the Materials Project"}, {"formula": "AgAlS2", "space_group": "I-42d", "share_of_atoms": 0.286, "formation_energy_eV_per_atom": -0.913, "structure_is_from": "the Materials Project"}], "energy_above_that_mixture_meV_per_atom": -21}, "structure": {"cell": {"a": 10.09}, "sites": [["Ag", "4a", 0, 0, 0], ["Al", "4c", 0.25, 0.25, 0.25], ["Cr", "16e", 0.628, 0.628, 0.628], ["S", "16e", 0.3816, 0.3816, 0.3816], ["S", "16e", 0.8607, 0.8607, 0.8607]], "relaxed_in": "r²SCAN", "before_relaxation": {"source": "a calculated one from the Materials Project", "space_group": "F-43m", "cell": {"a": 10.127}, "sites": [["Ag", "4a", 0, 0, 0], ["Al", "4c", 0.25, 0.25, 0.25], ["Cr", "16e", 0.6285, 0.6285, 0.6285], ["S", "16e", 0.3827, 0.3827, 0.3827], ["S", "16e", 0.8601, 0.8601, 0.8601]]}}, "notes_on_the_results": {"notes": ["Through its 4 S, Ag shares corners with 12 Cr. Through its 4 S, Al shares corners with 12 Cr. Through its 6 S, Cr shares edges with 6 Cr, and corners with 3 Ag and 3 Al.", "The formation energy is relative to fcc Ag, fcc Al, antiferromagnetic bcc Cr and orthorhombic S₈.", "In its magnetic order, a distortion strains the crystal by up to 0.2%, which is averaged out in the structure that is given.", "Without a U, the gap in r²SCAN of a compound with moments on an open d shell can be several times too narrow."]}, "run_times": {"relaxation_and_ground_state": ["The learned potential PET-OMat, first guess at the structure, which DFT may not use (14 atoms): 11 s on 4 vCPUs (AMD EPYC).", "r²SCAN single point, 8 runs: from 8 s (14 atoms, 4×4×4 k-mesh, light settings) to 29 s (28 atoms, 32 k-points, spin-polarised, light settings) on 4 vCPUs (AMD EPYC), summing to 2.4 min.", "r²SCAN single point, 2 runs (28 atoms, spin-polarised): 13 s (32 k-points, light settings) and 31 s (108 k-points) on 16 vCPUs (AMD EPYC).", "r²SCAN relaxation (14 atoms, 4×4×4 k-mesh, spin-polarised, 6 steps): 21 s on 4 vCPUs (AMD EPYC).", "r²SCAN relaxation (28 atoms, 36 k-points, spin-polarised, 5 steps): 25 s on 16 vCPUs (AMD EPYC).", "r²SCAN single point with band energies, 2 runs (28 atoms, 108 k-points, spin-polarised): 37 s (bands at 15 k-points) and 48 s (bands at 29 k-points) on 16 vCPUs (AMD EPYC).", "Together these used 53 vCPU-minutes."]}}